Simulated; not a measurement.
{"subject": "SiGe with B on 3.12% of the Si sites (7.3×10²⁰ cm⁻³)", "series": ["Dopants on 3.12% of the Si sites of SiGe (7.3×10²⁰ cm⁻³)", "B on Si in SiGe"], "host": {"name": "SiGe", "space_group": "F-43m", "conventional_vectors_ang": {"a": [5.547, 0.0, 0.0], "b": [0.0, 5.547, 0.0], "c": [0.0, 0.0, 5.547]}, "about": "Its lattice was relaxed beforehand in our DFT code, with r²SCAN. It's an ordered model of an alloy whose real crystals are usually disordered.", "conduction_edge_at": "0.83 of the way from Γ to X", "valence_edge_at": "Γ"}, "cell": {"about": "One neutral dopant in a periodic cell with the undoped lattice, so the dopants form an ordered array, all of them substitutional, with no pairs, clusters or compensating defects. It doesn't show whether so much can be dissolved, or how much of it would be active in a real sample. In particular, one neutral dopant can't form a negative DX centre by taking another's electron.", "formula": "Ge32Si31B", "nearest_dopants_apart_ang": 11.1, "vectors_ang": [[11.094, 0.0, 0.0], [0.0, 11.094, 0.0], [0.0, 0.0, 11.094]]}, "structure": {"method": "r²SCAN in VASP 6.6.1 (our patched build), on a k-mesh of 3×3×3, through Γ, with our own optimiser. PBEsol first relaxed 6 starts with no symmetry in a cell of 64 atoms: the dopant on its site, with its neighbours moved out or in, with a bond broken in either of two ways, and shaken. r²SCAN then relaxed the lowest few there, each with the symmetry that it nearly had, and the best once more with no symmetry and a bond stretched. A form with less symmetry is taken only if it's lower by about 0.03 eV. In r²SCAN, a dopant whose valence differs from the replaced atom's began with a moment, and unless one is given lost it, or was lower without it. A hybrid's own relaxation, which wasn't run, might trap a carrier that this leaves free.", "site": "Si site, beside 4 Ge", "point_group": "-43m", "keeps_the_site's_symmetry": true, "dopant's_move_ang": 0.0, "bonds_ang": ["Ge 2.152", "Ge 2.152", "Ge 2.152", "Ge 2.152"], "the_replaced_atom's_bonds_ang": ["Ge 2.402", "Ge 2.402", "Ge 2.402", "Ge 2.402"], "atoms_near_the_dopant_ang": ["B 0.000 0.000 0.000", "Ge -1.242 -1.242 -1.242", "Ge -1.242 1.242 1.242", "Ge 1.242 -1.242 1.242", "Ge 1.242 1.242 -1.242", "Si -0.014 2.728 2.728", "Si 0.014 2.728 -2.728", "Si 0.014 -2.728 2.728", "Si -0.014 -2.728 -2.728", "Si 2.728 -0.014 2.728", "Si 2.728 0.014 -2.728", "Si 2.728 2.728 -0.014", "Si 2.728 -2.728 0.014", "Si -2.728 0.014 2.728", "Si -2.728 -0.014 -2.728", "Si -2.728 2.728 0.014", "Si -2.728 -2.728 -0.014"]}, "lattice_strain": {"method": "r²SCAN in VASP 6.6.1 (our patched build): the doped cell's stress, less the undoped cell's and corrected for the plane waves' cutoff and the forces left on its atoms, over the host's stiffness. This is the strain that would free the cell, to first order, averaged over the dopant's orientations. It includes the free carriers' own effect. The bands below are at the undoped lattice, and the gap's further change is the undoped host's under this strain, in r²SCAN.", "known_error": "Against measured lattices, for 17 dopants in Si, Ge, diamond, GaAs, GaSb and two oxides, the median error in the strain over the dopants' density was 0.25 Å³, or 9%, with every sign right, which passed our check. In those oxides, Nb's in SrTiO₃ was 1% too large, and Sn's in In₂O₃ 37% too small. It has no layered host.", "mean_linear_strain_percent": -0.412, "linear_strain_over_the_dopants'_density_ang3": -5.62, "gap's_further_change_eV": -0.019}, "bands": {"method": "Each method is a self-consistent run in VASP 6.6.1 (our patched build) on the structure above, with a Gaussian smearing of 0.08 eV and no spin–orbit coupling. Our own script unfolds its orbitals by projecting them on the host's Bloch states. A doped cell's band edge is where most of the weight of the host's edge state has gone, so the dopant's own states may lie in the gap beyond it. Where the dopant splits degenerate states, an edge or valley is the mean of those that fold onto one k-point of the cell. Changes are from the same cell with no dopant, and an edge's own shift is against the mean potential at the cores of the host's atoms beyond the dopant's neighbours. A share on an atom is that of the weight within all the atoms' spheres. Carriers count as free where over half of their orbital (or 35%, if that gives a whole number of them) lies on the host's few states nearest the edge, or nearly all on its nearest dozen, and the edge itself holds some. Two filled orbitals that share one such state evenly count as one. The plane waves reach 330 eV, with the PAW files B_GW, Ge_GW and Si_GW. The undoped host's Fermi surface for that many carriers comes from fine k-meshes of its primitive cell, in the same method, at 0 K, and gives the rigid bands' values. The unfolded band's shift and slope at 4 pairs of k-points then give the values with the dopant, and those with the same carriers in a uniform background in its place. Those points lie away from the array's Bragg planes, on HSE06's surface for the nearest of 0.5, 1, 2 or 3 carriers in the cell. An ordered array also slows an orbital just by mixing in the host's states that it folds nearby, as a random alloy wouldn't. So the slope is divided by that which the same mixture of up to 14 of the nearest would have in the rigid bands. The Fermi level and the edges keep the array's repulsion between those states, except among nearly level ones, whose mean is taken. The optical mass is ne²/ε₀ωp², with ωp unscreened, so a measured plasma edge lies lower by about √ε∞. It has no enhancement by phonons. None of these functionals has the carriers' dynamical screening, which narrows a real doped crystal's gap, and only the hybrid has part of their exchange. The array folds host states near the valence edge onto each other, and the dopant's self-consistent potential mixes them. The scattering potential is the root-mean-square matrix element between those that first become nearly level, about 0.34 eV from the edge and 0.57 Å⁻¹ apart, times the cell's volume. Where a second band is nearly level at the same wavevector, the mean includes the element with it too, which may be zero by symmetry. In the Born approximation the rate of scattering between them goes as its square. It isn't a mobility, and says nothing of scattering between other states. It's left out where the dopant mixes them strongly with further levels.", "known_error": "The masses missed our check against measured plasma energies: for 10 pairs of host and dopant, HSE06's median error was 32%, and the meta-GGAs' 19 to 34%. In HSE06, Mo in In₂O₃ got no mass, and counts as a miss. P in Ge was within 1%, Sn in In₂O₃ about 10% too light, C in GaAs 45% too heavy, and Nb in SrTiO₃ 65% too light. Two labs' masses for Al in ZnO themselves differ by a factor of 1.8. The rise of the absorption edge, or of the Fermi level over the valence edge, missed our check: for 10 donors in oxides and GaN, HSE06's was always above the measured one, by a median of 0.24 eV, or 82%, and the meta-GGAs' by 0.23 to 0.29 eV. It had the right order in 39 of the 41 pairs of one lab's samples that differ by over 0.05 eV. The gap's narrowing by carriers missed our check: for Si in β-Ga₂O₃ and Zn in GaAs, HSE06 gave only about 12% of that inferred from measurements, and the meta-GGAs about 5%. In our tests on F in ZnO and Al in Si, a cutoff of 620 eV with finer grids moved the meta-GGAs' change of gap, Fermi level and mass by at most 1%. For Al in 54 atoms of Si, a finer k-mesh moved HSE06's by 3%, 1% and under 1%. The array's shape matters. For 147 dopants in two shapes of cell, scaled to one concentration, r²SCAN's change of gap differed by a median of 0.012 eV (28% of it), and for one in ten by over 0.04 eV, or more than its own size. Between two shapes of cell, for 120 donors and acceptors in r²SCAN, the dopant's effect on the Fermi level differed by a median of 0.006 eV (2% of its depth), and for one in ten by over 0.04 eV (9%). Its effect on the mass differed by under 4% of the mass for nine in ten.", "HSE06, a screened hybrid": {"k_mesh": "2×2×2, shifted off Γ", "spin": "It was run without spin.", "outcome": "Each dopant gives 1 free hole to the host's valence band, or 7.3×10²⁰ cm⁻³.", "undoped_gap_eV": 1.091, "gap_change_eV": -0.037, "conduction_edge": {"shift_eV": 0.059, "weight_kept_percent": 100, "on_the_dopant_percent": 0.7}, "valence_edge": {"shift_eV": 0.097, "weight_kept_percent": 99, "on_the_dopant_percent": 1.7}, "next_valleys": [{"band": "conduction", "at": "L", "from_the_edge_when_undoped_eV": 0.427, "change_eV": -0.026}], "free_holes": {"with_the_dopant": {"fermi_level_below_the_valence_edge_eV": 0.294, "fermi_level_below_the_conduction_edge_eV": 1.348, "optical_mass_in_electron_masses": 0.316, "unscreened_plasma_energy_eV": 1.79}, "undoped_in_a_uniform_background": {"gap_change_eV": -0.006, "fermi_level_below_the_valence_edge_eV": 0.295, "optical_mass_in_electron_masses": 0.316, "unscreened_plasma_energy_eV": 1.79}, "undoped_with_rigid_bands": {"fermi_level_below_the_valence_edge_eV": 0.291, "optical_mass_in_electron_masses": 0.318, "unscreened_plasma_energy_eV": 1.78, "states_at_the_fermi_level_per_eV_cm3": 4e+21}}, "band_at_the_fermi_surface": {"slope_over_the_undoped_band's": 1.0, "at_each_pair_of_k_points": [1.01, 1.01, 1.0, 1.0], "with_only_the_seven_nearest_put_down_to_the_array": 1.0, "with_the_array's_own_slowing": 1.0, "weight_kept_percent": 99, "on_the_dopant_percent": 1.7, "mostly_in_its_shell": "p", "on_the_replaced_atom_when_undoped_percent": 1.3}, "scattering_potential_for_holes_eV_ang3": 30.0}, "r²SCAN, a meta-GGA": {"k_mesh": "6×6×6, shifted off Γ", "spin": "It was run without spin.", "outcome": "Each dopant gives 1 free hole to the host's valence band, or 7.3×10²⁰ cm⁻³.", "undoped_gap_eV": 0.774, "gap_change_eV": -0.013, "conduction_edge": {"shift_eV": 0.059, "weight_kept_percent": 100, "on_the_dopant_percent": 0.8}, "valence_edge": {"shift_eV": 0.072, "weight_kept_percent": 99, "on_the_dopant_percent": 1.7}, "next_valleys": [{"band": "conduction", "at": "L", "from_the_edge_when_undoped_eV": 0.421, "change_eV": -0.027}], "free_holes": {"with_the_dopant": {"fermi_level_below_the_valence_edge_eV": 0.295, "fermi_level_below_the_conduction_edge_eV": 1.055, "optical_mass_in_electron_masses": 0.313, "unscreened_plasma_energy_eV": 1.8}, "undoped_in_a_uniform_background": {"gap_change_eV": 0.016, "fermi_level_below_the_valence_edge_eV": 0.295, "optical_mass_in_electron_masses": 0.313, "unscreened_plasma_energy_eV": 1.8}, "undoped_with_rigid_bands": {"fermi_level_below_the_valence_edge_eV": 0.296, "optical_mass_in_electron_masses": 0.312, "unscreened_plasma_energy_eV": 1.8, "states_at_the_fermi_level_per_eV_cm3": 4e+21}, "rigid_bands'_change_with_spin_orbit_coupling": {"fermi_level's_depth_eV": 0.055, "optical_mass_percent": 9}}, "band_at_the_fermi_surface": {"slope_over_the_undoped_band's": 1.0, "at_each_pair_of_k_points": [1.0, 1.0, 1.0, 1.0], "with_only_the_seven_nearest_put_down_to_the_array": 1.0, "with_the_array's_own_slowing": 0.99, "weight_kept_percent": 99, "on_the_dopant_percent": 1.7, "mostly_in_its_shell": "p", "on_the_replaced_atom_when_undoped_percent": 1.3}, "scattering_potential_for_holes_eV_ang3": 29.0}, "TASK, a meta-GGA made for band gaps": {"k_mesh": "6×6×6, shifted off Γ", "spin": "It was run without spin.", "outcome": "Each dopant gives 1 free hole to the host's valence band, or 7.3×10²⁰ cm⁻³.", "undoped_gap_eV": 1.105, "gap_change_eV": -0.019, "conduction_edge": {"shift_eV": 0.065, "weight_kept_percent": 100, "on_the_dopant_percent": 0.8}, "valence_edge": {"shift_eV": 0.084, "weight_kept_percent": 99, "on_the_dopant_percent": 1.7}, "next_valleys": [{"band": "conduction", "at": "L", "from_the_edge_when_undoped_eV": 0.541, "change_eV": -0.034}], "free_holes": {"with_the_dopant": {"fermi_level_below_the_valence_edge_eV": 0.328, "fermi_level_below_the_conduction_edge_eV": 1.415, "optical_mass_in_electron_masses": 0.289, "unscreened_plasma_energy_eV": 1.87}, "undoped_in_a_uniform_background": {"gap_change_eV": 0.018, "fermi_level_below_the_valence_edge_eV": 0.329, "optical_mass_in_electron_masses": 0.289, "unscreened_plasma_energy_eV": 1.87}, "undoped_with_rigid_bands": {"fermi_level_below_the_valence_edge_eV": 0.329, "optical_mass_in_electron_masses": 0.289, "unscreened_plasma_energy_eV": 1.87, "states_at_the_fermi_level_per_eV_cm3": 3.6e+21}}, "band_at_the_fermi_surface": {"slope_over_the_undoped_band's": 1.0, "at_each_pair_of_k_points": [1.0, 1.0, 1.0, 1.0], "with_only_the_seven_nearest_put_down_to_the_array": 1.0, "with_the_array's_own_slowing": 1.0, "weight_kept_percent": 99, "on_the_dopant_percent": 1.7, "mostly_in_its_shell": "p", "on_the_replaced_atom_when_undoped_percent": 1.2}, "scattering_potential_for_holes_eV_ang3": 32.0}, "LAK, a meta-GGA made for gaps and bonding": {"k_mesh": "6×6×6, shifted off Γ", "spin": "It was run without spin.", "outcome": "Each dopant gives 1 free hole to the host's valence band, or 7.3×10²⁰ cm⁻³.", "undoped_gap_eV": 1.112, "gap_change_eV": -0.014, "conduction_edge": {"shift_eV": 0.064, "weight_kept_percent": 100, "on_the_dopant_percent": 0.7}, "valence_edge": {"shift_eV": 0.078, "weight_kept_percent": 99, "on_the_dopant_percent": 1.8}, "next_valleys": [{"band": "conduction", "at": "L", "from_the_edge_when_undoped_eV": 0.451, "change_eV": -0.028}], "free_holes": {"with_the_dopant": {"fermi_level_below_the_valence_edge_eV": 0.288, "fermi_level_below_the_conduction_edge_eV": 1.385, "optical_mass_in_electron_masses": 0.33, "unscreened_plasma_energy_eV": 1.75}, "undoped_in_a_uniform_background": {"gap_change_eV": 0.015, "fermi_level_below_the_valence_edge_eV": 0.289, "optical_mass_in_electron_masses": 0.33, "unscreened_plasma_energy_eV": 1.75}, "undoped_with_rigid_bands": {"fermi_level_below_the_valence_edge_eV": 0.289, "optical_mass_in_electron_masses": 0.329, "unscreened_plasma_energy_eV": 1.75, "states_at_the_fermi_level_per_eV_cm3": 4.1e+21}}, "band_at_the_fermi_surface": {"slope_over_the_undoped_band's": 1.0, "at_each_pair_of_k_points": [1.0, 1.0, 1.0, 1.0], "with_only_the_seven_nearest_put_down_to_the_array": 0.99, "with_the_array's_own_slowing": 0.99, "weight_kept_percent": 99, "on_the_dopant_percent": 1.8, "mostly_in_its_shell": "p", "on_the_replaced_atom_when_undoped_percent": 1.3}, "scattering_potential_for_holes_eV_ang3": 30.0}, "agreement": "The methods agree on the number of free carriers. At the undoped lattice the gap narrows in HSE06, r²SCAN, TASK and LAK. Against the rigid bands', the optical mass changes by no more than 8% in HSE06, r²SCAN, TASK and LAK."}, "run_times": ["PBEsol relaxation of a doped cell in VASP, 6 runs (64 atoms): 197 to 489 s each on 8 vCPUs (AMD EPYC, Intel Xeon).", "r²SCAN relaxation of a doped cell in VASP (64 atoms): 533 s on 16 vCPUs (AMD EPYC).", "r²SCAN relaxation of a doped cell in VASP (64 atoms): 1,183 s on 32 vCPUs (AMD EPYC).", "r²SCAN bands of the doped cell in VASP (64 atoms): 596 s on 16 vCPUs (AMD EPYC).", "r²SCAN stress of the doped cell in VASP (64 atoms): 646 s on 16 vCPUs (AMD EPYC).", "r²SCAN stress of the undoped cell in VASP (64 atoms): 574 s on 16 vCPUs (AMD EPYC).", "r²SCAN bands of the undoped cell in VASP (64 atoms): 598 s on 16 vCPUs (AMD EPYC).", "r²SCAN bands of the undoped cell with carriers in a uniform background in VASP (64 atoms): 486 s on 16 vCPUs (AMD EPYC).", "TASK bands of the doped cell in VASP (64 atoms): 438 s on 16 vCPUs (AMD EPYC).", "TASK bands of the undoped cell in VASP (64 atoms): 476 s on 16 vCPUs (AMD EPYC).", "TASK bands of the undoped cell with carriers in a uniform background in VASP (64 atoms): 584 s on 16 vCPUs (AMD EPYC).", "LAK bands of the doped cell in VASP (64 atoms): 479 s on 16 vCPUs (AMD EPYC).", "LAK bands of the undoped cell in VASP (64 atoms): 496 s on 16 vCPUs (AMD EPYC).", "LAK bands of the undoped cell with carriers in a uniform background in VASP (64 atoms): 625 s on 16 vCPUs (AMD EPYC).", "HSE06 bands of the doped cell in VASP (64 atoms): 1,290 s on 32 vCPUs (AMD EPYC).", "HSE06 bands of the undoped cell in VASP (64 atoms): 1,135 s on 32 vCPUs (AMD EPYC).", "HSE06 bands of the undoped cell with carriers in a uniform background in VASP (64 atoms): 1,037 s on 32 vCPUs (AMD EPYC)."]}